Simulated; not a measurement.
{"formula": "SrLaGaO4", "space_group": "I4mm", "property": "Raman spectrum", "method": {"name": "harmonic modes at Γ, from force constants, Born charges and Raman tensors by perturbation theory in r²SCAN, with Placzek's formula for a powder's areas at 532 nm and 300 K, off resonance", "program": "The DFT code, with our own scripts for the modes, their symmetries and their areas", "known_error": "In our tests on 40 insulators, half of 110 measured Raman lines were met within 1.4%, and nine in ten within 7%; the line of largest area was the one that is measured strongest in 8 of 10 crystals (whose spectra we took from memory), and no efficiency was set against a measured one."}, "notes": ["Strongest means of largest area. Widths aren't calculated, and a narrow line may stand taller.", "Only a few kinds of bond are examined in naming a mode's motion, so it may also stretch others.", "Stability away from Γ wasn't calculated.", "The remaining notes are on the crystal's structure and ground state.", "The gap in r²SCAN is typically 20 to 30% too narrow, by our tests."], "values": {"lines_allowed_by_symmetry": 12, "strongest_line_cm-1": 463, "strongest_line_percent_of_area": 32, "strongest_line_efficiency_1e-9_per_cm_per_sr": 27, "total_efficiency_1e-9_per_cm_per_sr": 84, "lines": [{"frequency_cm-1": 100, "symmetry": "E", "area_percent_of_strongest": 21, "kinetic_energy_and_motion": "La 56%, Sr 27%"}, {"frequency_cm-1": 148, "symmetry": "E", "area_percent_of_strongest": 2, "kinetic_energy_and_motion": "Sr 47%, O 36%, Ga 16%"}, {"frequency_cm-1": 186, "symmetry": "A1", "area_percent_of_strongest": 13, "kinetic_energy_and_motion": "Ga 70%, Sr 19%"}, {"frequency_cm-1": 223, "symmetry": "A1", "area_percent_of_strongest": 40, "kinetic_energy_and_motion": "Sr 50%, La 47%"}, {"frequency_cm-1": 239, "symmetry": "E", "area_percent_of_strongest": 47, "kinetic_energy_and_motion": "O 61%, Ga 34%"}, {"frequency_cm-1": 259, "symmetry": "A1", "area_percent_of_strongest": 16, "kinetic_energy_and_motion": "O 81%; stretches Ga–O"}, {"frequency_cm-1": 264, "symmetry": "E", "area_percent_of_strongest": 8, "kinetic_energy_and_motion": "O 99%"}, {"frequency_cm-1": 299, "symmetry": "B1", "area_percent_of_strongest": 28, "kinetic_energy_and_motion": "O 100%"}, {"frequency_cm-1": 319, "symmetry": "E", "area_percent_of_strongest": 26, "kinetic_energy_and_motion": "O 80%, Ga 20%"}, {"frequency_cm-1": 463, "symmetry": "A1", "area_percent_of_strongest": 100, "kinetic_energy_and_motion": "O 98%; stretches Ga–O"}, {"frequency_cm-1": 519, "symmetry": "A1", "area_percent_of_strongest": 12, "kinetic_energy_and_motion": "O 99%"}, {"frequency_cm-1": 653, "symmetry": "E", "area_percent_of_strongest": "<1", "kinetic_energy_and_motion": "O 94%; stretches Ga–O"}], "optical_modes_by_where_symmetry_allows_them": {"Raman": "B1", "Raman and infrared": "5A1 + 6E"}, "mean_electronic_permittivity": 4.21}, "measured": ["Measured on LaSrGaO4 (tetragonal, I4/mmm): electronic permittivity 4.02 (along c, infrared reflectance)."], "structure": {"cell": {"a": 3.849, "c": 12.575}, "sites": [["Sr", "2a", 0, 0, 0], ["La", "2a", 0, 0, 0.2836], ["Ga", "2a", 0, 0, 0.6353], ["O", "2a", 0, 0, 0.4739], ["O", "2a", 0, 0, 0.8068], ["O", "4b", 0, 0.5, 0.147]], "relaxed_in": "r²SCAN", "starting_structure": "a calculated one from the Materials Project"}, "ground_state": {"method": "r²SCAN", "program": "dft", "energy_above_hull_meV_per_atom": 0, "magnetic_order": "none"}, "notes_on_the_results": {"notes": ["In the vibration at 463 cm⁻¹, with the largest move of an atom taken as 0.1 Å, the first-order changes of length include 0.00 to +0.09 Å for Ga–O (1.93 to 2.16 Å long, and changing most at 2.16), −0.05 to +0.01 Å for La–O (2.39 to 2.74 Å long, and changing most at 2.39) and −0.10 to +0.01 Å for Sr–O (2.43 to 2.74 Å long, and changing most at 2.43).", "For the three strongest lines, the sites with at least 15% of the kinetic energy are: O2 (71%) and O1 (22%) in the A1 line at 463 cm⁻¹; O2 (45%) and Ga (34%) in the E line at 239 cm⁻¹; Sr (50%) and La (47%) in the A1 line at 223 cm⁻¹. An element's sites are numbered in the structure's order.", "Polar modes are given at their transverse frequencies, with only the Raman area that is scattered within about 15 cm⁻¹ of those. Their longitudinal and oblique waves scatter at other frequencies, up to 697 cm⁻¹, and are left out of the lines, the total and the shares."]}, "run_times": {"this_property": ["r²SCAN DFPT Γ-point phonons, permittivity and Born charges with their ground state (7 atoms, 100 k-points, further k-points of its own for the field's response): 29 s on 4 vCPUs (AMD EPYC).", "r²SCAN DFPT Raman tensors and χ⁽²⁾ with their ground state (7 atoms, 4×4×4 k-mesh, 6×6×6 k-mesh for the density and further k-points of its own for the field's response): 17 s on 16 vCPUs (AMD EPYC).", "Together these used 6.5 vCPU-minutes."]}}